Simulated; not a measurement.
{"formula": "Cu6Fe2SnS8", "space_group": "P-4m2", "property": "band gap and magnetic moments under pressure", "method": {"name": "r²SCAN, from cells of slightly less and more volume with the shape and atoms relaxed, at 0 K", "program": "dft", "known_error": "In our tests of r²SCAN on nine mostly stiff crystals without moments, the gap's dE/d ln V was on average 1.0 eV from the measured one and its dE/dP 7 meV per GPa, though a soft crystal's error per GPa can be many times that, and those tests say nothing of a magnet's slopes."}, "notes": ["The slopes leave out spin–orbit coupling, which can change them.", "The remaining notes are on the crystal's structure and ground state.", "r²SCAN can choose the wrong magnetic order, or give one to a crystal that really has none."], "caution": "Some of these results are doubtful; see the notes after them.", "values": {"gap_slope_with_pressure_meV_per_GPa": 2.9, "gap_slope_with_log_volume_eV": -0.22, "least_direct_gap_slope_with_log_volume_eV": -0.46, "log_moment_slope_with_log_volume": 0.54, "hydrostatic_bulk_modulus_GPa": 76.5}, "structure": {"cell": {"a": 7.555, "c": 5.341}, "sites": [["Cu", "2g", 0, 0.5, 0.5035], ["Cu", "4h", 0.2515, 0.2515, 0], ["Fe", "1a", 0, 0, 0], ["Fe", "1d", 0, 0, 0.5], ["Sn", "1c", 0.5, 0.5, 0.5], ["S", "4j", 0.2427, 0, 0.251], ["S", "4k", 0.2358, 0.5, 0.242]], "relaxed_in": "r²SCAN", "starting_structure": "a measured one from the Crystallography Open Database"}, "ground_state": {"method": "r²SCAN", "program": "dft", "energy_above_hull_meV_per_atom": 9, "band_gap_eV": 0.27, "band_gap_with_spin_orbit_eV": 0.27, "magnetic_order": "ferrimagnetic"}, "notes_on_the_results": {"notes": ["With 1% less and more volume (steps of 0.01 in ln V), and the shape and atoms relaxed, in the same magnetic order, the pressure changes by +0.79 and −0.74 GPa, which is a bulk modulus of 76.5 GPa. Each 1% of volume changes a by 0.33% and c by 0.33%.", "The r²SCAN gap changes by +3 meV when squeezed and by −2 meV when stretched, so dE/d ln V is −0.22 eV and dE/dP is 2.9 meV per GPa.", "The least direct gap changes by +5 meV when squeezed and by −4 meV when stretched, so its dE/d ln V is −0.46 eV and its dE/dP is 6.0 meV per GPa.", "The integral of the spin density's size, which is 0.43 μB per atom, changes by −0.55% when squeezed and by +0.53% when stretched, so d ln m/d ln V is 0.54.", "A slope of under 1 eV in the volume is within the method's error, so even its sign is unsure.", "The remaining notes are on the crystal's structure and ground state.", "Calculated moments can open a gap as narrow as this crystal's in one that is really a metal, as r²SCAN's do in TaSe₂, though a real gap may also be wider."]}, "run_times": {"this_property": ["r²SCAN relaxation in a fixed cell, 5 runs (17 atoms, 175 k-points, spin-polarised): from 27 s (1 step) to 46 s (4 steps) on 16 vCPUs (AMD EPYC), summing to 3.0 min.", "r²SCAN single point with band energies, 3 runs (17 atoms, 175 k-points, bands at 68 k-points, spin-polarised): 40 to 47 s each on 16 vCPUs (AMD EPYC), summing to 2.2 min.", "Together these used 83 vCPU-minutes."]}}